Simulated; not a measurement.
{"subject": "Segregation of Sb in place of Si to the coincidence interface of tetragonal MoSi2(110) with β-Si3N4(0001)", "series": ["Guests in place of Si at the coincidence interface of tetragonal MoSi2(110) with β-Si3N4(0001), in which the guest changes", "Sb in place of Si at the interfaces of MoSi2 (C11b), in which the other material or the faces that meet changes"], "method": "Plane-wave PAW r²SCAN, at a cutoff of 510 eV, with no spin–orbit coupling, zero-point energy or entropy. The periodic cell has 110 sites and one guest for every 0.53 nm² of the interface, 7.8 Å from its images. Its size is fixed, and its second interface, whose atoms are held, is 13.6 Å away across the MoSi2. The learned potential PET-MAD proposed forms at the interface from 61 starts. r²SCAN relaxed 6 of those forms, mostly the likeliest to be lowest. The perfect crystal, in a cell of 81 sites, was searched likewise. Throughout, the perfect crystal included, the guest replaces one Si atom. It may prefer another sort of site, which isn't compared here. A guest beside a vacancy wasn't tried, and a large one may lie lower there. Nor was it tried on the sites of the Si3N4 or inside that, where it may lie lower. Relaxations ran to 0.015 eV/Å, looser than the program's default, on 6 k-points with a Gaussian smearing of 0.25 eV. Each energy is a single point on 42 k-points, at a smearing of 0.15 eV, with a search for lower electronic states, extrapolated to no smearing. In those the program solves a few k-points and interpolates to the rest, which isn't its default, and the search's trials take a coarser mesh. The other cells' meshes are about as dense. The other methods are such single points on r²SCAN's lowest structures, scaled to their own volume of MoSi2: PBEsol (480 eV, lengths × 0.9978) and RPBE (480 eV, lengths × 1.0101). Neighbours are an element's atoms up to 1.25 times as far as its nearest. A segregation energy is a form's energy less that of the guest's lowest form in the perfect crystal, so a negative one means that the interface binds it. The perfect crystal's lowest form was also relaxed in r²SCAN in a cell of 432 sites. That changes its lowest energy by -0.06 eV in r²SCAN, -0.06 eV in PBEsol and -0.06 eV in RPBE, and the segregation energies count from there. Whether the guest would dissolve or precipitate isn't tested.", "known_errors": "In our tests on 6 cases at interfaces, twice the area moved the lowest segregation energy by 0.04 eV on average (8% of the mean size, and at most 0.11 eV), and the change in the work of separation by 0.07 eV on average (8% of the mean size, and at most 0.18 eV). Harder searches on other potentials found a form over 0.05 eV lower, in the bulk or at the interface, in none of 20 random cases, and on the faces in 4 of 20. None of those tests had a compound wire or SiO2. In MoSi2 and WSi2 a defect's energy can converge slowly with the cell's size. So a weak binding's sign may differ at a lower coverage. ", "lab_check": "Too few measurements could be compared to pass or fail our segregation energies at interfaces. Against the only one, a loosely measured enthalpy at Al's interface with Al₂O₃, r²SCAN bound the guest too weakly, by 57% of the measured size.", "clean_interface": {"method": "r²SCAN", "surface_cells_of_wire_and_partner": [3, 1], "angle_between_their_shortest_lattice_vectors_deg": 29.9, "wire_strain_percent": 0, "partner_principal_strains_percent": [3.1, 2.8], "wire_thickness_A": 13.6, "partner_thickness_A": 12.1, "wire_atoms_in_a_full_layer": 9, "wire_atoms_added_at_the_interface": 0, "wires_outer_layers": [{"atoms": 9, "spacing_from_the_partners_first_layer_A": 2.05}], "pairs_across_the_interface": {"Mo-N": {"shortest_A": 2.8}, "Mo-Si": {"shortest_A": 2.46, "within_3.18_A": {"pairs_per_nm2": 5.6, "mean_A": 2.51}}, "Si-N": {"shortest_A": 1.77, "within_2.18_A": {"pairs_per_nm2": 7.5, "mean_A": 1.89}}, "Si-Si": {"shortest_A": 2.51, "within_2.66_A": {"pairs_per_nm2": 7.5, "mean_A": 2.57}}}, "work_of_separation_J_m2": 2.25, "work_of_adhesion_against_a_perfect_face_J_m2": 2.25, "work_of_parting_one_layer_within_the_wire_J_m2": 3.57, "found_by": "learned potentials' searches over translations and the number of the wire's formula units, with the lowest forms relaxed in r²SCAN. The orientation and termination were chosen, and the interface was kept sharp."}, "in_the_perfect_crystal": [{"form": "in place of Si", "r²SCAN": {"site_without_the_guest": {"neighbours": "9 Si at a mean 2.88 Å and 5 Mo at a mean 2.60 Å", "Voronoi_volume_A3": 13.4}, "guest_to_neighbours_A": {"Mo": [2.65, 2.67, 2.67, 2.67, 2.67], "Si": [2.69, 2.72, 2.72, 2.72, 2.72, 3.22, 3.22, 3.22, 3.22]}, "guest_Voronoi_volume_A3": 14.5, "largest_move_of_the_host_A": 0.11, "guest_Bader_charge_e": -0.04}}], "at_the_interface": [{"form": "in place of Si, 1.2 Å from the plane", "such_places_per_nm2": 1.88, "r²SCAN": {"site_without_the_guest": {"neighbours": "5 Si at a mean 2.66 Å, 4 Mo at a mean 2.60 Å and 3 N at a mean 3.39 Å", "Voronoi_volume_A3": 15.1}, "guest_off_that_site_A": 0.39, "guest_to_neighbours_A": {"Mo": [2.63, 2.66, 2.68, 2.82], "Si": [2.73, 2.78, 2.8, 2.84, 3.24, 3.28, 3.33, 3.38], "N": [3.09, 3.18, 3.35]}, "guest_Voronoi_volume_A3": 17.5, "largest_move_of_the_host_A": 0.67, "guest_Bader_charge_e": 0.0, "segregation_energy_eV": -1.45}}, {"form": "in place of Si, 1.2 Å from the plane (the roomiest site)", "such_places_per_nm2": 1.88, "r²SCAN": {"site_without_the_guest": {"neighbours": "5 Si at a mean 2.67 Å, 4 Mo at a mean 2.60 Å and 4 N at a mean 3.47 Å", "Voronoi_volume_A3": 15.3}, "guest_to_neighbours_A": {"Si": [2.64, 2.67, 2.81, 2.81, 3.28], "Mo": [2.68, 2.7, 2.8, 2.81], "N": [3.29, 3.38, 3.4, 3.47]}, "guest_Voronoi_volume_A3": 17.7, "largest_move_of_the_host_A": 0.4, "guest_Bader_charge_e": -0.14, "segregation_energy_eV": -1.26}}, {"form": "in place of Si, 0.6 Å from the plane", "such_places_per_nm2": 1.88, "r²SCAN": {"site_without_the_guest": {"neighbours": "1 N at a mean 1.77 Å", "Voronoi_volume_A3": 13.9}, "guest_to_neighbours_A": {"N": [2.04], "Mo": [2.64, 2.71, 2.8, 3.09], "Si": [2.68, 2.71, 2.77, 2.81, 3.0, 3.32]}, "guest_Voronoi_volume_A3": 15.5, "largest_move_of_the_host_A": 0.3, "guest_Bader_charge_e": 0.49, "segregation_energy_eV": -0.81}}, {"form": "in place of Si, 0.6 Å from the plane", "such_places_per_nm2": 1.88, "r²SCAN": {"site_without_the_guest": {"neighbours": "1 N at a mean 1.77 Å and 3 Mo at a mean 2.65 Å", "Voronoi_volume_A3": 14.0}, "guest_off_that_site_A": 0.55, "guest_to_neighbours_A": {"N": [2.03], "Mo": [2.63, 2.71, 2.79, 3.03], "Si": [2.65, 2.74, 2.75, 2.85, 3.11]}, "guest_Voronoi_volume_A3": 15.6, "largest_move_of_the_host_A": 0.51, "guest_Bader_charge_e": 0.48, "segregation_energy_eV": -0.6}}, {"form": "in place of Si, 0.9 Å from the plane (the tightest site)", "such_places_per_nm2": 1.88, "r²SCAN": {"site_without_the_guest": {"neighbours": "1 N at a mean 1.91 Å, 5 Si at a mean 2.63 Å and 4 Mo at a mean 2.68 Å", "Voronoi_volume_A3": 12.8}, "guest_off_that_site_A": 0.31, "guest_to_neighbours_A": {"N": [2.05], "Mo": [2.62, 2.7, 2.84, 3.08], "Si": [2.64, 2.7, 2.75, 2.85, 3.04]}, "guest_Voronoi_volume_A3": 15.4, "largest_move_of_the_host_A": 0.52, "guest_Bader_charge_e": 0.48, "segregation_energy_eV": -0.6}}, {"form": "in place of Si, 1.0 Å from the plane", "such_places_per_nm2": 1.88, "r²SCAN": {"site_without_the_guest": {"neighbours": "1 N at a mean 2.10 Å, 4 Mo at a mean 2.62 Å and 8 Si at a mean 2.82 Å", "Voronoi_volume_A3": 13.2}, "guest_to_neighbours_A": {"N": [2.3], "Mo": [2.6, 2.62, 2.65, 2.75], "Si": [2.73, 2.83, 2.85, 2.9, 2.93, 2.95, 3.1, 3.2, 3.28]}, "guest_Voronoi_volume_A3": 15.0, "largest_move_of_the_host_A": 0.54, "guest_Bader_charge_e": 0.27, "segregation_energy_eV": -0.59}}], "lowest_form": {"segregation_energy_eV": {"r²SCAN": -1.45, "PBEsol": -1.41, "RPBE": -1.4}, "agreement": "The methods agree on the sign. In r²SCAN, PBEsol and RPBE the interface binds the guest. They span 0.05 eV, or 3% of the largest."}, "cohesion": {"method": "The cell is parted between its two materials by 13 Å of vacuum, with a dipole correction, and relaxed. The change in the work of separation is the guest's energy on the faces less that in its lowest form at the interface (Rice and Wang's measure), so a positive one strengthens it and a negative one embrittles it. This is ideal brittle parting, with no plasticity, and it matters only as far as the guest gathers there. r²SCAN relaxed 1 of the potential's forms on the faces. The two materials stay joined at the cell's second interface.", "lab_check": "This sort missed its lab check, of the sign of a guest's effect on adhesion. With the guest in the lowest form that counted on either face, r²SCAN (in some cases r²SCAN+rVV10) had the right sign in 12 of 13 cases where it lowers a measured adhesion, and in 6 of 11 where it raises one (3 of 11 before we found values on oxides' faces unsound, and stopped counting them). With the guest kept on the wire's face those were 9 of 13 and 9 of 11. Most of the measurements are loose, and a bare face can be far more reactive than a real one.", "doubts": ["Some of these results are doubtful; see the notes after them."], "with_the_guest_on_the_face_of_the_wire": {"form": "in place of Si, 1.3 Å beyond the outermost plane of the face of MoSi2", "r²SCAN": {"site_without_the_guest": {"neighbours": "4 Si at a mean 2.61 Å and 4 Mo at a mean 2.61 Å"}, "guest_off_that_site_A": 1.3, "guest_to_neighbours_A": {"Si": [2.87, 2.99, 2.99], "Mo": [2.92, 2.92, 3.0]}, "largest_move_of_the_host_A": 0.06, "guest_Bader_charge_e": -0.18, "change_in_work_function_eV": 0.4, "segregation_energy_eV": -2.33}, "change_in_work_of_separation_eV_per_guest": {"r²SCAN": -0.88, "PBEsol": -0.7, "RPBE": -0.9}, "at_this_coverage": {"r²SCAN": {"J_m2": -0.27, "percent_of_the_clean_work": -11.8}}, "agreement": "The methods agree on the sign. In r²SCAN, PBEsol and RPBE it lowers the work of this parting, which may not be the easiest. They span 0.20 eV, or 22% of the largest."}, "with_the_guest_on_the_face_of_the_other_material": "No form there counted, so there's no value, though that parting may be the easier one.", "notes_on_the_results": {"doubts": ["So its faces are metastable, and the value of a guest that disturbs them is unsure by up to about 0.3 eV."]}}, "structure": {"about": "The lowest form at the interface, relaxed in r²SCAN, in Å, from the guest outwards. The interface is normal to z.", "cell": [[6.765, 3.918, 0.0], [-6.787, 3.918, 0.0], [-1.081, -1.004, 25.682]], "atoms": "Sb 0.00 0.00 0.00; Mo 2.27 1.28 -0.33; Mo -0.07 -2.65 -0.17; Mo -2.34 1.27 -0.30; Si -0.20 2.70 0.36; Si 1.11 0.67 -2.46; Si -2.38 -1.47 0.13; Mo -1.17 -0.66 -2.48; Si 2.55 -1.16 0.43; N -1.94 -1.44 1.93; N 0.02 2.39 2.09; Si 1.08 -1.96 -2.35; Si -2.60 0.25 1.98; Si -1.16 1.96 -2.43; N 2.23 -1.29 2.15; Si 1.75 2.08 2.01; Si 1.20 -2.69 2.07; N -2.12 0.99 3.47; Mo 1.08 3.28 -2.47; Mo 3.37 -0.65 -2.52; Si -3.44 0.66 -2.41; N 2.19 1.27 3.48; Si -1.08 2.42 3.40; Si -1.50 -2.41 3.34; N 0.24 -2.64 3.50; Si 2.86 -0.35 3.42; Si 4.50 -0.04 -0.32; Si -4.56 -0.05 0.00; Si 3.35 1.98 -2.46; Si -0.07 0.02 -4.68; N -4.40 -0.12 1.99; Si 2.20 -1.29 -4.70; Si -0.05 2.64 -4.68; Mo -0.05 -2.58 -4.71; Mo 2.20 1.33 -4.72; Si -2.31 -1.28 -4.70; N -0.11 2.36 4.86; Mo -2.32 1.32 -4.71; N -1.93 -1.55 4.82; Si -2.64 0.07 4.86; N 2.35 -1.18 4.88; Si 1.65 2.17 4.87; N 4.60 -0.12 3.27; Si 1.32 -2.62 4.89; Si 5.63 0.66 -2.44; Si 4.45 0.02 -4.69; N -4.41 -0.12 4.82; Si -4.59 0.02 -4.66; N -2.12 0.91 6.30; N 2.14 1.30 6.30; Si -1.10 2.36 6.29; N 0.34 -2.60 6.32; Si -1.42 -2.42 6.26; Si 2.87 -0.32 6.29; Mo -1.21 -0.61 -6.94; Si 1.06 0.70 -6.97; Si 1.05 -1.92 -6.97; Si -1.22 2.00 -6.93; Mo 3.31 -0.61 -6.94; Mo 1.04 3.31 -6.93; N 4.63 -0.13 6.26; Si -3.46 0.70 -6.96; Si 3.30 2.00 -6.95; N -0.10 2.34 7.72; N -1.89 -1.56 7.71; N 2.37 -1.18 7.72; Si -2.62 0.06 7.73; Si 1.67 2.17 7.74; Si 1.35 -2.62 7.76; N -4.38 -0.13 7.76; Si 5.57 0.70 -6.98; Si -0.12 0.05 -9.23; N -2.10 0.92 9.15; N 2.18 1.29 9.15; Mo 2.15 1.36 -9.15; Si -1.07 2.35 9.16; Mo -0.09 -2.55 -9.17; Mo -2.37 1.38 -9.15; Si -0.12 2.67 -9.18; Si 2.16 -1.23 -9.23; Si -1.39 -2.43 9.15; N 0.37 -2.62 9.20; Si 2.90 -0.33 9.14; Si -2.35 -1.26 -9.22; Si -4.61 0.06 -9.18; Si 4.41 0.06 -9.31; N 4.66 -0.14 9.20; N 0.00 2.36 10.55; N -1.90 -1.52 10.54; N 2.40 -1.26 10.53; Si -2.62 0.10 10.61; Si 1.74 2.15 10.61; Si 1.35 -2.66 10.67; Si 1.00 0.80 -11.36; Mo -1.22 -0.58 -11.37; N -4.36 -0.14 10.74; Mo 0.99 3.35 -11.28; Si -3.44 0.72 -11.32; Mo 3.25 -0.52 -11.50; Si 1.20 -1.97 -11.81; N -2.06 1.05 11.91; N 2.28 1.17 11.94; Si -1.26 1.90 -12.03; Si -0.92 2.37 12.03; Si 2.94 -0.44 11.95; Si -1.47 -2.31 12.02; N 0.31 -2.54 12.08; Si 3.06 2.17 -12.00; N 4.69 -0.13 12.03; Si 5.61 0.74 -11.63"}, "run_times": ["relaxations with the learned potential PET-MAD, which propose the guest's sites, 3 runs (81 to 110 atoms): 55 to 348 s each on 16 vCPUs (AMD EPYC).", "r²SCAN relaxation, 17 runs (81 to 110 atoms): 67 to 490 s each on 8 vCPUs (AMD EPYC, Intel Xeon).", "r²SCAN single point, with a search for lower electronic states, in the DFT code, 12 runs (81 to 110 atoms): 229 to 3,045 s each on 8 vCPUs (AMD EPYC, Intel Xeon).", "PBEsol stresses of the perfect crystal, for its lattice, in the DFT code (3 atoms): 20 s on 16 vCPUs (AMD EPYC).", "PBEsol single point, with a search for lower electronic states, in the DFT code, 8 runs (81 to 110 atoms): 78 to 563 s each on 8 vCPUs (AMD EPYC).", "RPBE stresses of the perfect crystal, for its lattice, in the DFT code (3 atoms): 19 s on 16 vCPUs (AMD EPYC).", "RPBE single point, with a search for lower electronic states, in the DFT code, 8 runs (81 to 110 atoms): 99 to 934 s each on 8 vCPUs (AMD EPYC, Intel Xeon).", "r²SCAN single point, with a search for lower electronic states, in the DFT code, in which at least one calculation stopped for want of memory (110 atoms): 1,232 s on 8 vCPUs (AMD EPYC).", "r²SCAN single point, with a search for lower electronic states, in the DFT code (110 atoms): 736 s on 16 vCPUs (AMD EPYC).", "rev-vdW-DF2 stresses of the perfect crystal, for its lattice, in the DFT code (3 atoms): 36 s on 16 vCPUs (Intel Xeon).", "rev-vdW-DF2 single point, with a search for lower electronic states, in the DFT code, 2 runs (81 atoms): 112 to 117 s each on 8 vCPUs (AMD EPYC).", "r²SCAN relaxation (432 atoms): 17 s on one H100.", "r²SCAN single point, with a search for lower electronic states, in the DFT code, 2 runs (432 atoms): 45 to 69 s each on one H100.", "PBEsol single point, with a search for lower electronic states, in the DFT code, 2 runs (432 atoms): 20 to 35 s each on one H100.", "RPBE single point, with a search for lower electronic states, in the DFT code, 2 runs (432 atoms): 22 to 32 s each on one H100.", "rev-vdW-DF2 single point, with a search for lower electronic states, in the DFT code, 2 runs (432 atoms): 22 to 34 s each on one H100."]}